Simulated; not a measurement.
{"formula": "CaLaAlO4", "space_group": "I4mm", "property": "elastic stiffness", "method": {"name": "r²SCAN, from the stresses under strains of about 1% with the atoms relaxed, at 0 K", "program": "dft", "known_error": "In our tests of r²SCAN on semiconductors and insulators without moments, the bulk modulus was typically 6% from the measured one (167 crystals), and the shear modulus 4%, mostly too high (57)."}, "notes": ["The constants are the independent ones, in Voigt's notation, with x along a and y in the plane of a and b.", "The first three moduli are a polycrystal's, as Hill's means of Reuss's and Voigt's bounds, and they give the sound speeds and the Debye temperature. The hydrostatic bulk modulus is a single crystal's, in the limit of zero pressure. The minimum conductivity is Cahill's estimate of what vibrations alone would carry in the same solid fully disordered, at high temperature, and isn't the crystal's.", "An elastically stable crystal can still have unstable vibrations.", "The remaining notes are on the crystal's structure and ground state.", "The gap in r²SCAN is typically 20 to 30% too narrow, by our tests."], "values": {"bulk_modulus_GPa": 169, "shear_modulus_GPa": 90.5, "young_modulus_GPa": 230, "poisson_ratio": 0.27, "elastically_stable": true, "elastic_constants_GPa": {"C11": 283, "C12": 98.9, "C13": 132, "C33": 230, "C44": 103, "C66": 120}, "density_g_per_cm3": 5.3, "hydrostatic_bulk_modulus_GPa": 169, "bulk_modulus_bounds_GPa": [169, 169], "shear_modulus_bounds_GPa": [86.8, 94.2], "universal_anisotropy_index": 0.43, "bulk_over_shear_modulus": 1.87, "young_moduli_along_x_y_z_GPa": [205, 205, 140], "linear_compressibilities_along_x_y_z_per_TPa": [1.85, 1.85, 2.23], "longitudinal_sound_speed_km_per_s": 7.39, "transverse_sound_speed_km_per_s": 4.13, "mean_sound_speed_km_per_s": 4.6, "debye_temperature_K": 597, "minimum_lattice_thermal_conductivity_W_per_m_K": 1.7}, "structure": {"cell": {"a": 3.701, "c": 12.346}, "sites": [["Ca", "2a", 0, 0, 0], ["La", "2a", 0, 0, 0.2844], ["Al", "2a", 0, 0, 0.6285], ["O", "2a", 0, 0, 0.4765], ["O", "2a", 0, 0, 0.8103], ["O", "4b", 0, 0.5, 0.1407]], "relaxed_in": "r²SCAN", "starting_structure": "a calculated one, made by putting other elements into a structure from the Materials Project or the Crystallography Open Database and relaxing it with the learned potential PET-OMat"}, "ground_state": {"method": "r²SCAN", "program": "dft", "energy_above_hull_meV_per_atom": 29, "magnetic_order": "none"}, "run_times": {"this_property": ["r²SCAN relaxation in a fixed cell for the elastic constants, 5 runs (7 atoms, 243 k-points): from 10 s (4 steps) to 28 s (6 steps) on 4 vCPUs, summing to 90 s."]}}